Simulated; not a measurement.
{"formula": "LiBaAgS2", "space_group": "Cmme", "property": "effective masses", "method": {"name": "r²SCAN without spin–orbit coupling or phonons, as the bare bands' conductivity masses, averaged over each edge's carriers at 300 K", "program": "The DFT code and BoltzTraP2 26.3.1", "known_error": "In our tests against HSE06 with spin–orbit coupling, r²SCAN's mean masses were 8% off for the electrons of 12 semiconductors and 13% off for the holes of nine, which were mostly too light."}, "notes": ["A carrier's mass is the harmonic mean over directions.", "The distance to the next band is the least at one k-point, among the states within 0.1 eV of the edge.", "Coordinates of k are in the reciprocal axes of the conventional cell.", "The remaining notes are on the crystal's structure and ground state.", "r²SCAN puts Cu's and Ag's filled d levels too high, so such a compound's gap is typically 0.6 to 1.1 eV too narrow, and can close."], "structure": {"cell": {"a": 5.763, "b": 13.686, "c": 5.744}, "sites": [["Li", "4a", 0.25, 0, 0], ["Ag", "4d", 0, 0, 0.5], ["Ba", "4g", 0, 0.25, 0.2566], ["S", "8m", 0, 0.1238, 0.7854]], "relaxed_in": "r²SCAN", "starting_structure": "a calculated one from the Alexandria database"}, "values": {"electron_mass_mₑ": 0.42, "electron_masses_by_direction_mₑ": {"along a": 0.3, "along c": 0.34, "along b": 1.1}, "electron_density_of_states_mass_mₑ": 0.47, "effective_density_of_conduction_states_at_300_K_per_cm3": 8e+18, "conduction_bottom_at": "zone-boundary point k = (0, 1, 0)", "distance_to_the_next_conduction_band_eV": 0.38, "hole_mass_mₑ": 0.75, "hole_masses_by_direction_mₑ": {"along a": 0.5, "along b": 0.53, "along c": 8.3}, "hole_density_of_states_mass_mₑ": 1.6, "effective_density_of_valence_states_at_300_K_per_cm3": 5.1e+19, "valence_top_at": "near k = (0, 0, 0.27)", "distance_to_the_next_valence_band_eV": 0.71}, "ground_state": {"method": "r²SCAN", "program": "dft", "energy_above_hull_meV_per_atom": 60, "magnetic_order": "none"}, "run_times": {"this_property": ["r²SCAN single point with band energies, 2 runs (10 atoms, 36 k-points): 7 s (bands at 1 k-point) and 14 s (bands at 50 k-points) on 4 vCPUs (Intel Xeon).", "r²SCAN single point with band energies, 5 runs (10 atoms, 36 k-points): from 8 s (bands at 248 k-points) to 17 s (bands at 320 k-points) on 16 vCPUs (Intel Xeon), summing to 59 s.", "BoltzTraP2, band interpolation and Boltzmann transport (10 atoms, 3 bands, 704 irreducible k-points): 26 s on 4 vCPUs (AMD EPYC).", "Together these used 19 vCPU-minutes."]}}